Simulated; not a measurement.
{"formula": "Sr3Ag3Zn2", "space_group": "Cmcm", "property": "plasma frequency and Fermi velocity", "method": {"name": "r²SCAN", "program": "The DFT code and BoltzTraP2 26.3.1", "known_error": "In our tests on 28 metals, its plasma frequencies missed the measured ones by 13% in the median and were mostly too high, most of all in the magnets Fe and FeSn, at 1.7 and 2.6 times the measured."}, "notes": ["BoltzTraP2 interpolated the bands from 1571 irreducible k-points. The sums over the Fermi surface are at 300 K, without spin–orbit coupling. The plasma frequency is Drude's, unscreened. All electrons are taken to have one mean free path λ, which isn't calculated. Correlations that make electrons heavier are left out."], "values": {"plasma_frequency_eV": 3.31, "rms_fermi_velocity_1e5_m_per_s": 4.41, "resistivity_times_mean_free_path_1e-16_ohm_m2": 21.5, "lowest_plasma_frequency_eV": 2.52, "highest_plasma_frequency_eV": 3.87, "resistivity_times_mean_free_path_along_best_axis_1e-16_ohm_m2": 16.3, "resistivity_times_mean_free_path_along_worst_axis_1e-16_ohm_m2": 31.8}, "structure": {"cell": {"a": 4.676, "b": 11.396, "c": 15.868}, "sites": [["Sr", "4c", 0, 0.1186, 0.25], ["Sr", "8f", 0, 0.4061, 0.104], ["Ag", "4c", 0, 0.8171, 0.25], ["Ag", "8f", 0, 0.1199, 0.0392], ["Zn", "8f", 0, 0.297, 0.5972]], "relaxed_in": "r²SCAN", "starting_structure": "a calculated one from the Alexandria database"}, "ground_state": {"method": "r²SCAN", "program": "dft", "energy_above_hull_meV_per_atom": 11, "magnetic_order": "none"}, "notes_on_the_results": {"notes": ["The plasma frequency is 3.87 eV along a, 3.41 along c and 2.52 along b, with a root mean square of 3.31. On their own k-mesh, these sums have 0.57 states per eV and atom at the Fermi level.", "The resistivity times λ is 16.3 × 10⁻¹⁶ Ω m² along a, 21.4 along c and 31.8 along b, with a harmonic mean of 21.5."]}, "run_times": {"this_property": ["r²SCAN single point with band energies, 10 runs (16 atoms, 120 k-points): from 18 s (bands at 42 k-points) to 94 s (bands at 320 k-points) on 16 vCPUs (AMD EPYC), summing to 9.3 min.", "BoltzTraP2, band interpolation and Boltzmann transport, 5 runs (16 atoms, 10 bands): from 3 s (42 irreducible k-points) to 19 s (1,571 irreducible k-points) on 4 vCPUs (Intel Xeon), summing to 41 s.", "Together these used 2.5 vCPU-hours."]}}